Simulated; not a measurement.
{"formula": "RbNa2Np3S8", "space_group": "Cm", "property": "band gap", "method": {"name": "HSE06, without phonons or spin–orbit coupling", "program": "dft", "known_error": "We have no test on such magnets, and in our tests on four magnetic dioxides of actinides HSE06 missed the measured gap by 0.3 eV on average."}, "notes": ["The least direct gap is taken within one spin.", "HSE06's band edges were sought on its k-mesh, at points where the ground state's bands lie at or near their edges, and where its own levels pointed to a narrower gap. So a place that symmetry doesn't fix is usually taken from those bands, and is only rough.", "Spin–orbit coupling, which is left out, splits a partly filled f shell, and may change this gap markedly.", "Coordinates of k are in the reciprocal axes of the conventional cell.", "The remaining notes are on the crystal's structure and ground state.", "A partly filled 5f shell has several states in r²SCAN, and a calculation can end in one that is up to 0.1 eV per atom above the lowest, with another gap and another ranking of the magnetic orders. An order of the 5f electrons can distort a crystal far more here than it really does: in our tests it strained a cubic one by 3.5%.", "The ground state's moments on neptunium are the spins alone, without the orbital moments that spin–orbit coupling brings. The real moments on neptunium, and their order, may be quite different, or they may vanish.", "r²SCAN puts the filled 5f levels of neptunium too high and the empty ones too low, so the real gap may be much wider than r²SCAN's.", "r²SCAN+rVV10 can choose the wrong magnetic order, or give one to a crystal that really has none."], "caution": "The crystal's structure or ground state is in some doubt; see the notes after the results.", "structure": {"cell": {"a": 13.891, "b": 8.271, "c": 9.159, "beta": 130.77}, "sites": [["Rb", "2a", 0, 0, 0], ["Na", "2a", 0.3201, 0, 0.7813], ["Na", "2a", 0.6781, 0, 0.9267], ["Np", "2a", 0.6803, 0, 0.4161], ["Np", "4b", 0.4324, 0.2476, 0.4221], ["S", "2a", 0.4256, 0, 0.2088], ["S", "2a", 0.427, 0, 0.6046], ["S", "2a", 0.9314, 0, 0.2477], ["S", "2a", 0.9333, 0, 0.613], ["S", "4b", 0.1834, 0.2923, 0.2084], ["S", "4b", 0.1852, 0.2887, 0.6357]], "relaxed_in": "r²SCAN+rVV10", "starting_structure": "a calculated one from the Alexandria database"}, "values": {"band_gap_eV": 1.33, "gap_type": "indirect", "valence_top_at": "zone-boundary point k = (1, 0, 0)", "conduction_bottom_at": "near k = (0.02, 0.69, 0.04)", "least_direct_gap_eV": 1.37, "least_direct_gap_at": "zone-boundary point k = (1, 0, 0)", "band_gap_with_spin_orbit_eV": null}, "ground_state": {"method": "r²SCAN+rVV10", "program": "dft", "energy_above_hull_meV_per_atom": 150, "band_gap_eV": 0.62, "band_gap_with_spin_orbit_eV": 0.55, "magnetic_order": "ferromagnetic", "kind_of_order_is_decided_in_this_method": false}, "notes_on_the_results": {"notes": ["At their nearest, the two edges' k-points lie 0.24 Å⁻¹ apart.", "Both edges belong to the majority spin.", "HSE06 with spin–orbit coupling isn't set up here for magnets. The change that the coupling makes in r²SCAN+rVV10 would leave a gap of 1.26 eV, but what it does to this partly filled shell there needn't hold in HSE06.", "The remaining notes are on the crystal's structure and ground state.", "The crystal's relaxation began in space group R3m with 14 atoms in the primitive cell, and didn't keep that symmetry.", "The magnetic order is undecided, since an order that lay near or below parallel spins in rougher runs has no final run on this structure."]}, "run_times": {"this_property": ["HSE06 single point with band energies, with its SCF unconverged, 2 runs (14 atoms, 3×3×3 k-mesh, bands at 10 k-points, spin-polarised): 92 s to 2.3 min each on 16 vCPUs (AMD EPYC).", "PBEsol+U single point, 6 runs (14 atoms, 8 k-points, spin-polarised): 24 s to 2.6 min each on 4 vCPUs (AMD EPYC), summing to 6.0 min.", "PBEsol+U search for the lowest filling of the orbitals (14 atoms, 8 k-points, spin-polarised, light settings): 2.8 min on 4 vCPUs (AMD EPYC).", "HSE06 single point with band energies (14 atoms, 3×3×3 k-mesh, bands at 10 k-points, spin-polarised): 24 min on 16 vCPUs (AMD EPYC).", "Together these used 8.1 vCPU-hours."]}}